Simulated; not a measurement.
{"formula": "Cd2GeSiP4", "space_group": "I-4", "property": "point defect", "of": {"defect": "P vacancy"}, "method": {"name": "r²SCAN supercell at one k-point, searched from several starting structures in PBEsol, corrected for its size, and set against HSE06's band edges", "program": "VASP 6.6.1, with our DFT code for the band edges and the permittivity, and pydefect 0.10.1 for the correction", "known_error": "Seven anion vacancies' levels were 0.6 eV from measured ones on average; formation energies were 0.5 eV off for Schottky and Frenkel pairs, nearly all in halides, and a like calculation of neutral oxygen vacancies was 0.8 eV off."}, "notes": ["Charges from +3 to −3 were calculated, in a supercell of 48 atoms whose images lie 10.5 Å apart. There, at one mean-value k-point, away from Γ, VASP relaxed 20 defect structures with PBEsol, and then, with r²SCAN, the best at each charge that the defect held. A relaxation stops, often at its first step in the second functional, once it is predicted to gain under 4 meV more in the first or 8 meV in the second, and that gain is counted. One that runs out of steps may have up to 50 meV left. The size correction (after Kumagai and Oba) uses a static permittivity of 12.5 to 12.8 by axis.", "The remaining notes are on the crystal's structure and ground state.", "The gap in r²SCAN is typically 20 to 30% too narrow, by our tests."], "caution": "Some of these results are doubtful; see the notes after them.", "values": {"host_band_gap_eV": 2.08, "stable_charges": [1, 0, -1, -2], "transition_levels": [{"charges": "+1/0", "above_valence_band_eV": 0.81, "below_conduction_band_eV": 1.27}, {"charges": "0/-1", "above_valence_band_eV": 0.87, "below_conduction_band_eV": 1.22}, {"charges": "-1/-2", "above_valence_band_eV": 1.9, "below_conduction_band_eV": 0.18}], "formation_energy_with_fermi_level_at_valence_band_top_eV": {"+3": 1.42, "+2": 1.39, "+1": 1.37, "0": 2.18, "-1": 3.05, "-2": 4.95, "-3": 7.11}, "formation_energy_with_fermi_level_in_mid_gap_eV": 2.01, "growth_for_these_energies": {"favours_the_defect": "most", "chemical_potentials_from_elements_at_0_K_eV": {"P": -0.33}, "in_equilibrium_with": ["elemental Ge", "solid CdSiP₂ from the Materials Project", "solid Cd₃P₂ from the Materials Project"]}, "opposite_growth": {"chemical_potentials_from_elements_at_0_K_eV": {"P": -0.03}, "in_equilibrium_with": ["solid CdSiP₂ from the Materials Project", "solid CdP₄ from the Materials Project", "solid GeP from the Materials Project"], "adds_to_formation_energy_eV": 0.3}, "unpaired_electrons": {"+1": 0, "0": 1, "-1": 0, "-2": 1}, "capture_of_a_carrier": {"charge_before": 0, "captures": "electron", "zero_phonon_line_eV": 1.22, "relaxation_energy_eV": 0.59, "mean_phonon_energy_meV": 20, "huang_rhys_factor": null, "classical_barrier_to_nonradiative_capture_eV": 0.17, "emission_peak_if_radiative_eV": 0.63, "emission_width_at_300_K_eV": 0.42}}, "structure": {"cell": {"a": 5.728, "c": 10.65}, "sites": [["Cd", "2a", 0, 0, 0], ["Cd", "2c", 0, 0.5, 0.25], ["Ge", "2b", 0, 0, 0.5], ["Si", "2d", 0, 0.5, 0.75], ["P", "8g", 0.2101, 0.2561, 0.628]], "relaxed_in": "r²SCAN", "starting_structure": "a calculated one from the Open Quantum Materials Database"}, "ground_state": {"method": "r²SCAN", "program": "our DFT code", "energy_above_hull_meV_per_atom": 0, "magnetic_order": "none"}, "notes_on_the_results": {"notes": ["Aligned by the mean electrostatic potential, HSE06's valence-band top lies 0.28 eV below r²SCAN's, and its conduction-band bottom 0.18 eV above r²SCAN's, whose gap is 1.63 eV with the supercell's settings. Unless it is said below, a deep level stays put while those edges move, so its depth changes by that edge's shift.", "At a charge of +1, its nearest Si (at first 2.26 Å away) moves about 0.4 Å outwards, its nearest Ge (at first 2.34 Å away) moves about 0.35 Å inwards, and its 2 nearest Cd (at first 2.57 Å away) move about 0.25 Å outwards. At a charge of 0, with one unpaired electron and 33% of the atoms' spin on one Si, its nearest Si (at first 2.26 Å away) moves by under 0.05 Å on average, its nearest Ge (at first 2.34 Å away) moves about 0.35 Å inwards, and its 2 nearest Cd (at first 2.57 Å away) move about 0.2 Å outwards. At a charge of −1, one Cd atom nearby moves 1.3 Å towards the site, and then has 1 Si at 2.71 Å, 2 P at 2.77 Å, 1 Ge at 2.94 Å and 2 Cd at 3.58 Å. At a charge of −2, with one unpaired electron and 33% of the atoms' spin on two Cd, one Cd atom nearby moves 1.3 Å towards the site, and then has 1 Si at 2.71 Å, 2 P at 2.78 to 2.92 Å, 1 Cd at 2.93 Å and 1 Ge at 2.94 Å.", "At a charge of +3 it or the atoms near it can rearrange, but the best such structure that was found misses being stable by 0.05 eV where it comes nearest: its nearest Si (at first 2.26 Å away) moves about 0.55 Å outwards, its nearest Ge (at first 2.34 Å away) moves about 0.55 Å outwards, and its 2 nearest Cd (at first 2.57 Å away) move about 0.4 Å outwards.", "At a charge of 0 the defect can capture an electron from the conduction-band bottom, which frees 1.22 eV. The atoms then move, by 15.5 amu^½ Å in mass-weighted distance, and give 0.59 eV to phonons, so the emission peaks at 0.63 eV. Of that relaxation, 0.05 eV is the correction for the cell's size, mostly for the ions' polarisation beyond it. The motion and its forces are only those within the cell. By the forces that set off that motion, the phonons' mean energy is 20 meV, and so the Huang–Rhys factor is 29. That makes the band 0.26 eV wide at half its height in the cold, and 0.42 eV at 300 K. The two states' parabolas cross 0.17 eV up, which is the classical barrier to capture without light. Any error in HSE06's gap passes into these energies. Stiff modes rule the phonons' mean energy, and far softer ones the atoms' motion, so that Huang–Rhys factor can't be trusted. In our tests in GaN, this method's emission peaks were 0.15 to 0.9 eV too low.", "That near the conduction-band bottom, and at so high a charge, (−1/−2) may not lie in the gap at all, given the error of the correction for the cell's size.", "The size correction reaches 1.6 eV, so the energy at a charge of −3 is less sure. The charge 0 is stable by only 0.03 eV, which is within this method's error, so it may not be stable at all. Only the nearest neighbours are listed, so longer bonds may be left out."]}, "run_times": {"this_property": ["Our DFT code, r²SCAN single point (8 atoms, 4×4×4 k-mesh): 10 s on 4 vCPUs (AMD EPYC).", "Our DFT code, HSE06 single point with band energies (8 atoms, 4×4×4 k-mesh, bands at 1 k-point): 28 s on 16 vCPUs (AMD EPYC).", "Our DFT code, r²SCAN single point with band energies (8 atoms, 5×5×5 k-mesh, bands at 4 k-points): 7 s on 4 vCPUs (AMD EPYC).", "Our DFT code, r²SCAN DFPT Γ-point phonons, permittivity and Born charges with their ground state (8 atoms, 5×5×5 k-mesh, further k-points of its own for the field's response): 30 s on 16 vCPUs (AMD EPYC).", "pydefect, finite-size charge corrections, 25 runs: 2 to 3 s each on 4 vCPUs, summing to 55 s.", "Its runs, timed or not, include those on the perfect crystal, and any on an element, but not those behind its hull of competing phases."]}}